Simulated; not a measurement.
{"formula": "MgSe", "space_group": "P6_3/mmc", "property": "elastic stiffness", "method": {"name": "r²SCAN, from the stresses under strains of about 1% with the atoms relaxed, at 0 K", "program": "dft", "known_error": "In our tests of r²SCAN on semiconductors and insulators without moments, the bulk modulus was typically 6% from the measured one (167 crystals), and the shear modulus 4%, mostly too high (57)."}, "notes": ["The constants are the independent ones, in Voigt's notation, with x along a and y in the plane of a and b.", "The first three moduli are a polycrystal's, as Hill's means of Reuss's and Voigt's bounds, and they give the sound speeds and the Debye temperature. The hydrostatic bulk modulus is a single crystal's, in the limit of zero pressure. The minimum conductivity is Cahill's estimate of what vibrations alone would carry in the same solid fully disordered, at high temperature, and isn't the crystal's.", "An elastically stable crystal can still have unstable vibrations.", "The remaining notes are on the crystal's structure and ground state.", "The gap in r²SCAN is typically 20 to 30% too narrow, by our tests."], "caution": "The crystal's structure or ground state is in some doubt; see the notes after the results.", "values": {"bulk_modulus_GPa": 66.1, "shear_modulus_GPa": 37.4, "young_modulus_GPa": 94.5, "poisson_ratio": 0.26, "elastically_stable": true, "elastic_constants_GPa": {"C11": 121, "C12": 47.1, "C13": 27.3, "C33": 150, "C44": 29.9}, "density_g_per_cm3": 4.17, "hydrostatic_bulk_modulus_GPa": 66.1, "bulk_modulus_bounds_GPa": [66.1, 66.1], "shear_modulus_bounds_GPa": [36.3, 38.6], "universal_anisotropy_index": 0.33, "bulk_over_shear_modulus": 1.76, "young_moduli_along_x_y_z_GPa": [100, 100, 141], "linear_compressibilities_along_x_y_z_per_TPa": [5.18, 5.18, 4.78], "longitudinal_sound_speed_km_per_s": 5.27, "transverse_sound_speed_km_per_s": 3.0, "mean_sound_speed_km_per_s": 3.33, "debye_temperature_K": 362, "minimum_lattice_thermal_conductivity_W_per_m_K": 0.84}, "measured": ["Measured on MgSe (Fm-3m): bulk modulus 62.8 GPa (powder, energy-dispersive X-ray diffraction under pressure).", "Measured on MgSe (halite type, Fm-3m): density 4.27 g/cm³.", "Measured on MgSe (rock salt, Fm-3m): density 4.2 g/cm³.", "Measured on MgSe (cubic): density 4.2 g/cm³."], "structure": {"cell": {"a": 3.846, "c": 6.416}, "sites": [["Mg", "2a", 0, 0, 0], ["Se", "2c", "1/3", "2/3", 0.25]], "relaxed_in": "r²SCAN", "starting_structure": "a calculated one from the Alexandria database"}, "ground_state": {"method": "r²SCAN", "program": "dft", "energy_above_hull_meV_per_atom": 24, "magnetic_order": "none"}, "notes_on_the_results": {"notes": ["The remaining notes are on the crystal's structure and ground state.", "The crystal lies 24 meV per atom above another structure of this formula, one from the Materials Project in space group P6_3mc.", "Another structure of this formula, a measured one (COD 9008673) in space group Fm-3m, lies 12 meV per atom below the crystal."]}, "run_times": {"this_property": ["r²SCAN relaxation in a fixed cell for the elastic constants, 4 runs (4 atoms, 320 k-points): from 6 s (1 step) to 11 s (2 steps) on 4 vCPUs (AMD EPYC), summing to 33 s."]}}